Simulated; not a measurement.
{"formula": "GeTe2", "space_group": "I-42d", "property": "band gap under pressure", "method": {"name": "r²SCAN+rVV10, from cells of slightly less and more volume with the shape and atoms relaxed, at 0 K", "program": "dft", "known_error": "In our tests of r²SCAN on nine mostly stiff crystals without moments, the gap's dE/d ln V was on average 1.0 eV from the measured one and its dE/dP 7 meV per GPa, though a soft crystal's error per GPa can be many times that."}, "notes": ["The slopes leave out spin–orbit coupling, which can change them.", "The remaining notes are on the crystal's structure and ground state.", "With spin–orbit coupling a gap in r²SCAN+rVV10 is usually too narrow, so it needn't be nearer the real one than the gap without."], "caution": "The crystal's structure or ground state is in some doubt; see the notes after the results.", "values": {"gap_slope_with_pressure_meV_per_GPa": -433, "gap_slope_with_log_volume_eV": 5.18, "least_direct_gap_slope_with_log_volume_eV": 6.6, "hydrostatic_bulk_modulus_GPa": 12.0}, "structure": {"cell": {"a": 6.147, "c": 10.747}, "sites": [["Ge", "4a", 0, 0, 0], ["Te", "8d", 0.2611, 0.25, 0.125]], "relaxed_in": "r²SCAN+rVV10", "starting_structure": "a calculated one from the Alexandria database"}, "ground_state": {"method": "r²SCAN+rVV10", "program": "dft", "energy_above_hull_meV_per_atom": 25, "band_gap_eV": 0.4, "band_gap_with_spin_orbit_eV": 0.23, "magnetic_order": "none"}, "notes_on_the_results": {"notes": ["With 0.5% less and more volume (steps of 0.005 in ln V), and the shape and atoms relaxed, the pressure changes by +0.063 and −0.057 GPa, which is a bulk modulus of 12.0 GPa. Each 1% of volume changes a by 0.90% and c by −0.80%.", "The r²SCAN+rVV10 gap changes by −25.8 meV when squeezed and by +26.0 meV when stretched, so dE/d ln V is 5.18 eV and dE/dP is −433.3 meV per GPa.", "The least direct gap changes by −32.9 meV when squeezed and by +33.0 meV when stretched, so its dE/d ln V is 6.60 eV and its dE/dP is −552.0 meV per GPa.", "The usual steps of 1%, with a looser tolerance on the forces, were set aside, since their modulus differed from the one that their energies imply. The cause may be numerical, but these results may also hold only for small changes of volume.", "The three cells that give the values were all relaxed in the DFT code. The run times, inputs and messages also cover those of the larger steps.", "The remaining notes are on the crystal's structure and ground state.", "In r²SCAN+rVV10, a gap as narrow as this crystal's is often half the real one, or less."]}, "run_times": {"this_property": ["r²SCAN+rVV10 relaxation in a fixed cell, 12 runs (6 atoms, 200 k-points): from 9 s (1 step) to 20 s (3 steps) on 4 vCPUs, summing to 3.1 min.", "r²SCAN+rVV10 single point with band energies, 6 runs (6 atoms, 5×5×5 k-mesh, bands at 37 k-points): 7 to 25 s each on 4 vCPUs, summing to 82 s.", "Together these used 18 vCPU-minutes."]}}